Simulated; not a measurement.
{"formula": "V2Pd3", "space_group": "I4/mmm", "property": "altermagnetism and spin splitting", "method": {"name": "r²SCAN", "program": "dft", "known_error": "Its classing of a given order agreed with a second analysis for all 137 antiferromagnets in our tests, so it is as sure as the calculated order and structure."}, "notes": ["In the calculated order, spins are opposed in half of the V–V pairs at 2.75 Å and in all at 3.85 Å. The real crystal's pattern can be another.", "The remaining notes are on the crystal's structure and ground state.", "r²SCAN can give a metal moments that are too large, or that the real one lacks, and can choose the wrong order.", "r²SCAN's large moments on V made several metals' volumes over 5% too large in our tests."], "caution": "The crystal's structure or ground state is in some doubt; see the notes after the results.", "values": {"is_altermagnet": false, "largest_spin_moment_within_a_sphere_μB": 1.72}, "structure": {"cell": {"a": 2.751, "c": 19.212}, "sites": [["V", "4e", 0, 0, 0.3998], ["Pd", "2a", 0, 0, 0], ["Pd", "4e", 0, 0, 0.1956]], "relaxed_in": "r²SCAN", "starting_structure": "a calculated one from the Alexandria database"}, "ground_state": {"method": "r²SCAN", "program": "dft", "energy_above_hull_meV_per_atom": 36, "magnetic_order": "antiferromagnetic"}, "notes_on_the_results": {"notes": ["It isn't an altermagnet, since a translation takes one spin's atoms to the other's, which makes the two spins' bands the same at every k-point. None of the orders that were searched is one.", "The remaining notes are on the crystal's structure and ground state.", "In its magnetic order, a distortion strains the crystal by up to 0.8%, which is averaged out in the structure that is given."]}}